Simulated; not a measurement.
{"formula": "KLi4Cu3F12", "space_group": "Im-3", "property": "relaxed structure and formation energy", "method": {"name": "r²SCAN", "program": "dft", "known_error": "On oxides and halides in our tests, it missed measured formation enthalpies by 0.07 eV per atom and volumes by 1% on average. Its competing phases and elements may have used any of our builds. Put on one zero, their energies agreed within 0.13 meV per atom in nine of ten, but about one magnetic run in fifty ended in another state."}, "notes": ["A learned potential took the relaxation's first steps, and DFT finished it. No distortion of lower symmetry was looked for, except any that an order of spins or orbitals brings, so the crystal may be unstable against one.", "The hull is built from a list of measured and predicted phases of these elements, in the same method. Most of those were relaxed by a learned potential and then loosely by DFT, which in a few left the potential's cell as it was.", "In our tests the cohesive energies of 22 transition metals missed by 0.4 eV per atom on average, and a compound carries its elements' errors in proportion.", "The states at the Fermi level are averaged over about 0.1 eV.", "The formation energy is relative to bcc K, bcc Li, fcc Cu and F₂ molecules.", "Our list of phases has no other structure of this formula, so none was compared.", "Without a U, r²SCAN can turn an insulating oxide or halide with moments into a metal.", "r²SCAN can give a metal moments that are too large, or that the real one lacks, and can choose the wrong order."], "caution": "Some of these results are doubtful; see the notes after them.", "structure": {"cell": {"a": 7.452}, "sites": [["K", "2a", 0, 0, 0], ["Li", "8c", 0.25, 0.25, 0.25], ["Cu", "6b", 0, 0.5, 0.5], ["F", "24g", 0, 0.173, 0.3223]], "relaxed_in": "r²SCAN", "before_relaxation": {"source": "a calculated one from the Alexandria database", "space_group": "Im-3", "cell": {"a": 7.614}, "sites": [["K", "2a", 0, 0, 0], ["Li", "8c", 0.25, 0.25, 0.25], ["Cu", "6b", 0, 0.5, 0.5], ["F", "24g", 0, 0.1711, 0.3227]]}}, "values": {"formation_energy_eV_per_atom": -2.469, "energy_above_hull_meV_per_atom": 28, "cohesive_energy_eV_per_atom": 3.94, "band_gap_eV": 0.0, "states_at_fermi_level_per_eV_per_atom": 0.76, "unenhanced_sommerfeld_coefficient_mJ_per_K2_per_mol_of_atoms": 1.8, "density_g_per_cm3": 3.9, "volume_Å3_per_atom": 10.35, "magnetic_order": "ferromagnetic", "kind_of_order_is_decided_in_this_method": false, "net_moment_μB_per_formula_unit": 2.0, "dimensions_of_bonding": 3, "is_polar": false, "nearest_neighbours_Å": {"Cu–F": 1.85, "Li–F": 2.02, "K–F": 2.73}, "neighbours": {"K": "12 F at 2.73 Å [KF₁₂ icosahedron]", "Li": "6 F at 2.02 Å [LiF₆ octahedron, angles 87 to 93°]", "Cu": "4 F at 1.85 Å [CuF₄ square]", "F": "1 Cu at 1.85 Å, 2 Li at 2.02 Å and 1 K at 2.73 Å"}, "shortest_distances_of_other_pairs_Å": {"K–Li": 3.23, "Li–Cu": 3.23, "K–Cu": 3.73, "Li–Li": 3.73, "Cu–Cu": 3.73}, "lowest_mixture_of_other_formulas": [{"formula": "LiCu2F6", "space_group": "P4_2/mnm", "share_of_atoms": 0.338, "formation_energy_eV_per_atom": -2.099, "structure_is_from": "the Materials Project"}, {"formula": "LiF", "space_group": "Fm-3m", "share_of_atoms": 0.3, "formation_energy_eV_per_atom": -3.171, "structure_is_from": "the Materials Project"}, {"formula": "K4LiCu3F12", "space_group": "Im-3m", "share_of_atoms": 0.25, "formation_energy_eV_per_atom": -2.523, "structure_is_from": "Alexandria"}, {"formula": "CuF2", "space_group": "P2_1/c", "share_of_atoms": 0.113, "formation_energy_eV_per_atom": -1.833, "structure_is_from": "the Materials Project"}], "energy_above_that_mixture_meV_per_atom": 28}, "notes_on_the_results": {"notes": ["Another state ties with parallel spins, which are shown by convention.", "Through its 6 F, Li shares corners with 6 Li (Li–F–Li 134°) and 6 Cu. Through its 4 F, Cu shares corners with 8 Li. That count leaves out K.", "The magnetic order is undecided, since the lowest states are too close to rank with confidence.", "Any gap is under 0.05 eV. Its Fermi level lies less than 0.1 eV above a gap of about 0.5 eV, with 2 electrons between them for every 20 atoms, and less than 0.1 eV below a gap of about 1.7 eV, with 1 hole between them for every 20 atoms. A functional without exact exchange, or a high symmetry, can spread out a carrier that the real crystal traps."]}, "run_times": {"relaxation_and_ground_state": ["The learned potential PET-MAD, first guess at the structure, which DFT may not use (20 atoms): 15 s on 4 vCPUs (AMD EPYC).", "r²SCAN single point, 4 runs (20 atoms): from 6 s (5×5×5 k-mesh, light settings) to 20 s (5×5×5 k-mesh, spin-polarised, light settings) on 4 vCPUs (Intel Xeon), summing to 61 s.", "r²SCAN single point, 6 runs (spin-polarised): from 12 s (40 atoms, 108 k-points, light settings) to 91 s (40 atoms, 256 k-points) on 16 vCPUs (Intel Xeon), summing to 3.5 min.", "r²SCAN relaxation (20 atoms, 6×6×6 k-mesh, spin-polarised, 5 steps): 11 s on 16 vCPUs (Intel Xeon).", "r²SCAN single point with band energies, 2 runs (20 atoms, 8×8×8 k-mesh, spin-polarised): 26 s (bands at 26 k-points) and 33 s (bands at 64 k-points) on 16 vCPUs (Intel Xeon).", "Together these used 79 vCPU-minutes."]}}